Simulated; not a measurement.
{"formula": "Mg8IrPt2", "space_group": "C2/m", "property": "relaxed structure and formation energy", "method": {"name": "r²SCAN", "program": "our DFT code", "known_error": "On alloys and other crystals with few anions or none in our tests, it missed measured formation enthalpies by 0.05 eV per atom and volumes by 1.5% on average. Its competing phases and elements may have used any of our builds. Put on one zero, their energies agreed within 0.13 meV per atom in nine of ten, but about one magnetic run in fifty ended in another state."}, "notes": ["A learned potential took the relaxation's first steps, and DFT finished it. No distortion of lower symmetry was looked for, except any that an order of spins or orbitals brings, so the crystal may be unstable against one.", "The values with spin–orbit coupling rest on a further run, with no atom moved. All the others leave it out. In our tests on six compounds, our DFT code and VASP differed by 0.01 eV per atom on average in the coupling's effect on the formation energy.", "The hull is built from a list of measured and predicted phases of these elements, in the same method. Most of those were relaxed by a learned potential and then loosely by DFT, which in a few left the potential's cell as it was.", "In our tests the cohesive energies of 22 transition metals missed by 0.4 eV per atom on average, and a compound carries its elements' errors in proportion.", "The states at the Fermi level are averaged over about 0.1 eV.", "A label such as Mg1 counts that element's sites, in the structure's order.", "The formation energy is relative to hcp Mg, fcc Ir and fcc Pt.", "Our list of phases has no other structure of this formula, so none was compared."], "structure": {"cell": {"a": 14.918, "b": 4.471, "c": 6.44, "beta": 112.45}, "sites": [["Mg", "4i", 0.1119, 0, 0.4355], ["Mg", "4i", 0.1634, 0, 0.9252], ["Mg", "4i", 0.3191, 0, 0.7507], ["Mg", "4i", 0.4776, 0, 0.2282], ["Ir", "2a", 0, 0, 0], ["Pt", "4i", 0.3152, 0, 0.3228]], "relaxed_in": "r²SCAN", "before_relaxation": {"source": "a calculated one from the Alexandria database", "space_group": "C2/m", "cell": {"a": 15.163, "b": 4.478, "c": 6.502, "beta": 112.6}, "sites": [["Mg", "4i", 0.1074, 0, 0.4377], ["Mg", "4i", 0.1639, 0, 0.9287], ["Mg", "4i", 0.3158, 0, 0.741], ["Mg", "4i", 0.4769, 0, 0.2223], ["Ir", "2a", 0, 0, 0], ["Pt", "4i", 0.3165, 0, 0.3207]]}}, "values": {"formation_energy_eV_per_atom": -0.526, "energy_above_hull_meV_per_atom": 29, "cohesive_energy_eV_per_atom": 3.45, "band_gap_eV": 0.0, "states_at_fermi_level_per_eV_per_atom": 0.34, "unenhanced_sommerfeld_coefficient_mJ_per_K2_per_mol_of_atoms": 0.81, "density_g_per_cm3": 6.5, "volume_Å3_per_atom": 18.04, "magnetic_order": "none", "formation_energy_with_spin_orbit_eV_per_atom": -0.504, "band_gap_with_spin_orbit_eV": 0.0, "states_at_fermi_level_with_spin_orbit_per_eV_per_atom": 0.35, "dimensions_of_bonding": 3, "is_polar": false, "nearest_neighbours_Å": {"Mg–Ir": 2.66, "Mg–Pt": 2.69}, "neighbours": {"Mg1": "1 Ir at 2.66 Å, 3 Pt (2 at 2.70 and 1 at 3.38 Å) and 6 Mg at 2.90 to 2.98 Å", "Mg2": "1 Ir at 2.66 Å, 3 Pt (1 at 2.69 and 2 at 2.84 Å) and 8 Mg at 2.94 to 3.27 Å", "Mg3": "3 Pt (1 at 2.73 and 2 at 2.92 Å) and 8 Mg at 2.90 to 3.08 Å", "Mg4": "2 Pt at 2.71 and 3.33 Å, 2 Ir at 2.76 Å and 8 Mg at 2.96 to 3.30 Å", "Ir": "8 Mg (4 at 2.66 and 4 at 2.76 Å) [distorted cube]", "Pt": "11 Mg (9 at 2.69 to 2.92 and 2 at 3.33 to 3.38 Å)"}, "lowest_mixture_of_other_formulas": [{"formula": "Mg3Ir", "space_group": "P6_3cm", "share_of_atoms": 0.364, "formation_energy_eV_per_atom": -0.35, "structure_is_from": "the Materials Project"}, {"formula": "Mg3Pt", "space_group": "P6_3cm", "share_of_atoms": 0.364, "formation_energy_eV_per_atom": -0.62, "structure_is_from": "the Materials Project"}, {"formula": "Mg2Pt", "space_group": "I4/mcm", "share_of_atoms": 0.273, "formation_energy_eV_per_atom": -0.739, "structure_is_from": "the Materials Project"}], "energy_above_that_mixture_meV_per_atom": 29}, "notes_on_the_results": {"notes": ["No moments survive from a start with parallel spins."]}, "run_times": {"relaxation_and_ground_state": ["The learned potential PET-MAD, first guess at the structure, which DFT may not use (11 atoms): 13 s on 4 vCPUs (AMD EPYC).", "Our DFT code, r²SCAN single point, 2 runs (11 atoms): 10 s (160 k-points, light settings) and 11 s (48 k-points, spin-polarised) on 4 vCPUs (AMD EPYC).", "Our DFT code, r²SCAN single point, 2 runs (11 atoms): 8 s (160 k-points, spin-polarised, light settings) and 13 s (480 k-points) on 16 vCPUs (AMD EPYC).", "Our DFT code, r²SCAN relaxation, 2 runs (11 atoms): 10 s (192 k-points, 6 steps) and 21 s (480 k-points, 4 steps) on 16 vCPUs (AMD EPYC).", "Our DFT code, r²SCAN single point with band energies (11 atoms, 243 k-points, bands at 296 k-points): 14 s on 16 vCPUs (AMD EPYC).", "Our DFT code, r²SCAN single point with density of states (11 atoms, 135 k-points, 1,080-point k-mesh for the density of states): 8 s on 16 vCPUs (AMD EPYC).", "Our DFT code, r²SCAN+SOC single point with density of states (11 atoms, 135 k-points, 1,080-point k-mesh for the density of states): 45 s on 16 vCPUs (AMD EPYC).", "Together these used 34 vCPU-minutes."]}}